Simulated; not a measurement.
{"material": "amorphous SiO₂/largely crystalline HfO₂ with an oxide layer of 75% Be and 25% Mg", "family": "dipole layers between amorphous silica and largely crystalline hafnia", "design": {"dopant": "Be", "codopant": "Mg", "share": 25}, "added_cations_1e14_per_cm2": {"Be": 5.44, "Mg": 1.81}, "method": "Learned potentials made this structure. NEP89 quenched the two films, and PET-MAD relaxed them, and then, with every mass set to 25 u, melted the middle of the stack at 5000 K, held it at 3200 K for 4.5 ps, cooled it to 1400 K in 9 ps and then to 100 K, and relaxed it. r²SCAN at 500 eV (PAW, Γ point, dipole correction) then relaxed it for up to 12 steps, towards 0.12 eV/Å. Atoms tagged 0 stayed where the potentials put them, and those tagged 2 moved as one body. The undoped stacks' and crystalline oxides' values were calculated beforehand in the DFT code, with the same PAW files. A threshold shift is the vacuum step of a blank, which is the same stack with a layer of HfO₂, less this stack's.", "check_against_measurements": "This method missed its check: for six elements, differences between mean shifts were 0.32 V off, where 0.25 was allowed and predicting no change gives 0.44. That supports a large change's direction, and not its size. The other quantities are unchecked. No measured shift was compared for Be.", "limits": "There is no silicon channel, gate metal or fixed charge, and the layer was put at the interface by hand. The potentials have no explicit long-range electrostatics. PET-MAD's energies favour large dipoles more than r²SCAN's do, so it probably exaggerates differences between layers. The slab's free faces can set its gap. The melt's height is fixed by an assumed volume for each oxide, which the added thickness mostly repeats.", "note": "This is one small glass. Its step scatters from glass to glass by 0.6 to 1.2 V, depending on the layer, so only the mean of many is a prediction. A state's shares are as the DFT code divides it among the atoms, and another division would give other shares.", "zero_of_the_shifts": "The blank only adds HfO₂ to HfO₂, which should shift nothing, yet its vacuum step lies 0.26 ± 0.05 V from that of the stack with no layer, for an unknown cause. So the zero of these shifts is unsure by about that much, and those from the blank were mostly more negative than the measured ones.", "threshold_shift_of_all_cells_V": {"mean": 0.016, "standard_error": 0.08, "cells": 127, "mean_from_the_stack_with_no_layer": 0.277}, "r2SCAN": {"vacuum_step_hafnia_less_silica_eV": -2.422, "slab_gap_eV": 3.637, "highest_filled_state_shares": {"O": 0.95, "Si": 0.03, "Hf": 0.0, "Mg": 0.0, "Be": 0.01}, "lowest_empty_state_shares": {"O": 0.4, "Si": 0.0, "Hf": 0.6, "Mg": 0.0, "Be": 0.0}, "threshold_shift_V": 1.424, "largest_force_left_eV_per_angstrom": 0.094, "dopants": {"Be": {"effective_coordination_number": 2.9, "oxygen_bond_angstrom": 1.554, "share_of_its_oxygens_on_Si": 0.81, "share_of_its_oxygens_on_Hf": 0.25}, "Mg": {"effective_coordination_number": 4.45, "oxygen_bond_angstrom": 2.003, "share_of_its_oxygens_on_Si": 0.78, "share_of_its_oxygens_on_Hf": 0.44}}, "Si_O_Si_bridges": 37, "oxygens_on_one_Si": 22, "O_O_bonds": 0}, "structure_from_the_learned_potentials": {"cell_angstrom": [10.5, 10.5, 28.0], "elements": "O O Si Si Si Si O Si O O O Si O O O O O O O O Si Si Si Si O O O O O O O Si O O O O O O Si O Si O O O Si Si Si Si O O Si Si Si O O O Si O O O O O O Si Si Si O O O O O O Hf O O O Hf O Hf O O Hf Hf O Hf O O O O Hf O Hf Hf O O O O O O O O O O O O O O O O Hf O O Hf Hf O Hf O O O O Hf Hf Hf O Hf Hf Hf Hf O O O O O O Hf O O O O Hf Hf O O Hf Mg O Mg Be Be O Be O Be O O O Be O Be O", "tags": "0100001111100111010100100100001000100110110110111110111110110001001100001121112222212221222111221122212121111112122221121212122112112221121121211111111111111111", "positions_angstrom": [[1.488, 1.186, 7.087], [3.365, 1.437, 9.839], [5.208, 3.607, 6.431], [2.001, 6.512, 8.652], [0.108, 1.765, 7.782], [2.524, 10.424, 6.861], [8.848, 1.856, 10.029], [5.823, 9.289, 18.036], [4.74, 7.761, 11.966], [7.4, 4.016, 14.038], [7.83, 6.755, 14.408], [10.142, 4.735, 8.081], [2.964, 9.984, 8.38], [6.934, 7.607, 10.425], [4.691, 9.828, 10.537], [2.374, 9.543, 14.996], [0.076, 7.246, 5.288], [9.564, 8.124, 10.41], [6.92, 10.474, 6.3], [4.598, 10.201, 13.361], [5.449, 0.636, 6.634], [6.545, 5.991, 6.573], [5.805, 6.733, 11.255], [3.738, 6.014, 6.296], [5.057, 3.62, 8.048], [5.011, 5.658, 10.261], [7.717, 6.801, 5.817], [5.443, 2.107, 5.954], [2.614, 6.814, 5.463], [1.752, 9.341, 5.929], [1.671, 7.18, 10.145], [5.653, 4.68, 9.111], [9.348, 0.839, 7.272], [1.266, 7.563, 7.656], [7.812, 9.419, 13.632], [9.539, 5.99, 7.261], [3.376, 6.123, 7.881], [0.578, 7.905, 12.561], [8.304, 3.366, 10.162], [9.103, 8.836, 6.402], [4.258, 9.29, 12.004], [0.807, 2.299, 9.146], [10.342, 3.314, 7.301], [7.63, 1.576, 13.235], [6.83, 5.579, 14.024], [9.23, 7.217, 6.217], [1.812, 1.701, 10.248], [2.986, 10.441, 13.778], [6.339, 5.828, 12.478], [9.07, 4.441, 9.246], [8.129, 0.094, 12.622], [4.172, 0.146, 9.259], [0.278, 7.134, 11.117], [6.716, 3.692, 9.935], [8.666, 3.708, 11.748], [10.384, 5.649, 11.448], [0.442, 4.238, 14.742], [7.96, 9.428, 8.497], [0.842, 0.392, 10.52], [7.696, 10.027, 11.1], [6.523, 4.466, 6.005], [3.907, 4.44, 5.868], [3.986, 0.092, 6.114], [8.043, 8.791, 10.076], [1.427, 7.761, 6.039], [8.323, 10.082, 7.07], [2.956, 6.762, 14.651], [2.644, 9.544, 12.337], [5.176, 6.732, 6.106], [1.083, 5.178, 8.692], [6.45, 5.825, 8.223], [5.37, 0.556, 8.253], [7.61, 1.783, 18.416], [7.23, 8.878, 17.319], [7.558, 4.243, 20.89], [3.976, 5.946, 16.955], [2.431, 9.669, 17.179], [9.609, 8.632, 15.28], [7.559, 8.024, 22.269], [0.564, 6.777, 20.688], [4.059, 4.248, 20.9], [5.809, 5.359, 21.173], [4.057, 8.026, 22.275], [9.276, 5.735, 19.084], [5.809, 0.115, 21.182], [0.559, 4.247, 20.899], [9.308, 1.478, 22.662], [7.558, 5.846, 17.176], [2.308, 1.482, 22.669], [4.058, 2.778, 22.293], [5.809, 1.48, 22.659], [0.688, 7.003, 18.499], [7.706, 7.161, 18.646], [0.511, 5.356, 17.278], [2.309, 9.175, 22.706], [2.308, 3.927, 22.712], [5.844, 2.802, 18.711], [8.117, 0.868, 16.629], [9.305, 3.923, 22.711], [0.561, 9.501, 20.889], [4.051, 1.529, 20.706], [3.695, 0.711, 16.918], [2.307, 6.732, 22.653], [4.438, 8.774, 17.331], [7.557, 1.525, 20.704], [9.409, 2.912, 18.512], [0.397, 3.55, 13.264], [2.396, 5.677, 19.019], [5.685, 5.594, 19.002], [5.792, 4.51, 17.304], [5.854, 8.117, 19.189], [4.047, 6.777, 20.689], [9.231, 9.672, 16.897], [0.56, 8.025, 22.274], [5.811, 9.171, 22.701], [2.309, 0.121, 21.187], [7.559, 9.498, 20.883], [2.286, 0.405, 19.05], [1.241, 7.907, 16.697], [4.057, 9.502, 20.89], [1.184, 7.541, 14.65], [0.558, 2.778, 22.294], [3.96, 1.853, 18.435], [9.31, 6.728, 22.641], [0.505, 1.504, 18.638], [9.309, 5.358, 21.173], [2.308, 5.365, 21.178], [4.021, 7.1, 18.666], [5.86, 0.25, 18.776], [5.812, 3.924, 22.712], [2.226, 1.325, 13.673], [0.55, 0.173, 17.091], [5.807, 6.73, 22.64], [0.56, 1.53, 20.707], [7.558, 2.776, 22.29], [2.353, 8.254, 18.822], [9.22, 0.39, 19.028], [9.307, 9.168, 22.699], [0.22, 5.824, 14.594], [9.139, 4.534, 17.331], [9.31, 0.115, 21.182], [1.857, 3.877, 15.425], [7.557, 6.771, 20.686], [2.418, 4.478, 17.206], [0.725, 9.753, 12.026], [2.028, 2.883, 18.393], [8.031, 2.376, 15.207], [7.768, 3.096, 12.852], [9.867, 1.012, 10.832], [4.135, 3.396, 17.044], [4.17, 6.205, 15.338], [7.418, 3.322, 16.885], [1.592, 2.495, 12.894], [9.727, 3.544, 15.617], [5.571, 5.498, 15.133], [9.471, 8.18, 18.35], [10.103, 4.346, 12.091], [9.705, 0.432, 12.306], [8.355, 8.188, 14.363], [1.836, 2.72, 11.451]]}, "structure_after_r2SCAN": {"cell_angstrom": [10.5, 10.5, 28.0], "elements": "O O Si Si Si Si O Si O O O Si O O O O O O O O Si Si Si Si O O O O O O O Si O O O O O O Si O Si O O O Si Si Si Si O O Si Si Si O O O Si O O O O O O Si Si Si O O O O O O Hf O O O Hf O Hf O O Hf Hf O Hf O O O O Hf O Hf Hf O O O O O O O O O O O O O O O O Hf O O Hf Hf O Hf O O O O Hf Hf Hf O Hf Hf Hf Hf O O O O O O Hf O O O O Hf Hf O O Hf Mg O Mg Be Be O Be O Be O O O Be O Be O", "tags": "0100001111100111010100100100001000100110110110111110111110110001001100001121112222212221222111221122212121111112122221121212122112112221121121211111111111111111", "positions_angstrom": [[1.488, 1.186, 7.087], [3.4, 1.44, 9.849], [5.208, 3.607, 6.431], [2.001, 6.512, 8.652], [0.108, 1.765, 7.782], [2.524, 10.424, 6.861], [8.848, 1.831, 9.977], [5.89, 9.2, 17.829], [4.803, 7.736, 11.968], [7.458, 3.971, 13.96], [7.871, 6.716, 14.284], [10.142, 4.735, 8.081], [2.964, 9.984, 8.38], [6.945, 7.574, 10.371], [4.711, 9.783, 10.495], [2.396, 9.482, 14.872], [0.076, 7.246, 5.288], [9.566, 8.122, 10.373], [6.92, 10.474, 6.3], [4.619, 10.197, 13.295], [5.449, 0.636, 6.634], [6.545, 5.991, 6.573], [5.826, 6.707, 11.202], [3.738, 6.014, 6.296], [5.057, 3.62, 8.048], [4.985, 5.659, 10.237], [7.717, 6.801, 5.817], [5.443, 2.107, 5.954], [2.614, 6.814, 5.463], [1.752, 9.341, 5.929], [1.677, 7.182, 10.137], [5.653, 4.68, 9.111], [9.348, 0.839, 7.272], [1.266, 7.563, 7.656], [7.827, 9.403, 13.616], [9.539, 5.99, 7.261], [3.376, 6.123, 7.881], [0.578, 7.886, 12.495], [8.292, 3.339, 10.11], [9.103, 8.836, 6.402], [4.294, 9.254, 11.958], [0.819, 2.324, 9.138], [10.342, 3.314, 7.301], [7.62, 1.54, 13.144], [6.887, 5.526, 13.908], [9.23, 7.217, 6.217], [1.847, 1.742, 10.224], [3.005, 10.417, 13.682], [6.403, 5.756, 12.367], [9.056, 4.434, 9.228], [8.123, 0.052, 12.568], [4.172, 0.146, 9.259], [0.266, 7.116, 11.058], [6.708, 3.683, 9.928], [8.673, 3.67, 11.688], [10.37, 5.636, 11.387], [0.465, 4.19, 14.614], [7.96, 9.428, 8.497], [0.876, 0.441, 10.518], [7.664, 9.98, 11.075], [6.523, 4.466, 6.005], [3.907, 4.44, 5.868], [3.986, 0.092, 6.114], [8.038, 8.767, 10.037], [1.427, 7.761, 6.039], [8.323, 10.082, 7.07], [2.992, 6.67, 14.486], [2.672, 9.494, 12.26], [5.176, 6.732, 6.106], [1.083, 5.178, 8.692], [6.45, 5.825, 8.223], [5.37, 0.556, 8.253], [7.676, 1.7, 18.245], [7.303, 8.796, 17.127], [7.621, 4.161, 20.692], [4.022, 5.866, 16.773], [2.497, 9.586, 17.013], [9.698, 8.546, 15.126], [7.622, 7.942, 22.071], [0.626, 6.695, 20.489], [4.121, 4.166, 20.701], [5.872, 5.277, 20.975], [4.119, 7.944, 22.076], [9.326, 5.663, 18.905], [5.872, 0.033, 20.983], [0.621, 4.165, 20.701], [9.371, 1.396, 22.463], [7.624, 5.758, 16.994], [2.37, 1.4, 22.471], [4.121, 2.696, 22.095], [5.871, 1.398, 22.461], [0.758, 6.922, 18.315], [7.767, 7.081, 18.448], [0.575, 5.258, 17.136], [2.371, 9.093, 22.508], [2.371, 3.845, 22.514], [5.9, 2.719, 18.531], [8.196, 0.793, 16.469], [9.368, 3.841, 22.513], [0.624, 9.419, 20.691], [4.114, 1.447, 20.508], [3.774, 0.621, 16.724], [2.37, 6.65, 22.454], [4.508, 8.679, 17.13], [7.62, 1.443, 20.506], [9.481, 2.825, 18.365], [0.384, 3.503, 13.147], [2.471, 5.592, 18.833], [5.746, 5.519, 18.808], [5.855, 4.428, 17.11], [5.92, 8.048, 19.001], [4.109, 6.695, 20.49], [9.308, 9.599, 16.729], [0.623, 7.943, 22.076], [5.873, 9.089, 22.503], [2.371, 0.039, 20.988], [7.621, 9.416, 20.684], [2.357, 0.327, 18.859], [1.316, 7.812, 16.545], [4.12, 9.42, 20.691], [1.229, 7.467, 14.499], [0.621, 2.696, 22.095], [4.021, 1.771, 18.233], [9.372, 6.646, 22.443], [0.572, 1.428, 18.448], [9.371, 5.276, 20.975], [2.371, 5.283, 20.98], [4.086, 7.022, 18.472], [5.925, 0.157, 18.575], [5.874, 3.842, 22.514], [2.232, 1.292, 13.581], [0.621, 0.095, 16.916], [5.869, 6.648, 22.441], [0.623, 1.448, 20.508], [7.621, 2.694, 22.091], [2.426, 8.178, 18.662], [9.29, 0.296, 18.843], [9.37, 9.086, 22.501], [0.226, 5.771, 14.497], [9.201, 4.445, 17.187], [9.373, 0.033, 20.984], [1.906, 3.826, 15.241], [7.62, 6.689, 20.487], [2.483, 4.398, 17.019], [0.74, 9.727, 11.945], [2.084, 2.793, 18.19], [8.085, 2.294, 15.072], [7.77, 3.051, 12.767], [9.876, 1.011, 10.792], [4.195, 3.312, 16.862], [4.211, 6.118, 15.166], [7.49, 3.237, 16.75], [1.631, 2.501, 12.823], [9.797, 3.448, 15.501], [5.614, 5.424, 14.986], [9.538, 8.089, 18.16], [10.089, 4.324, 12.005], [9.696, 0.382, 12.247], [8.408, 8.138, 14.249], [1.921, 2.785, 11.404]]}, "run_times": ["melt and quench of 2 cells with the learned potential PET-MAD, 64 runs (160 atoms): 1,995 to 9,053 s each on 4 vCPUs (AMD EPYC, Intel Xeon).", "r²SCAN relaxation, 128 runs (160 atoms): 138 to 1,126 s each on 16 vCPUs (AMD EPYC, Intel Xeon).", "HSE06 single point, 4 runs (160 atoms): 583 to 738 s each on 16 vCPUs (Intel Xeon)."]}